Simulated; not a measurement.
{"formula": "MgCoAs2O7", "space_group": "P2_1/c", "property": "magnetic ground state among collinear orders", "method": {"name": "r²SCAN+U (U = 2.3 eV on Co)", "program": "dft", "known_error": "On oxides and halides with a U in our tests, it told rightly whether a magnet has a net moment or is an antiferromagnet in 158 of 184, missed measured ordered moments by 0.3 μB on average, and gave an order to 10 of 11 that really have none. Its competing phases and elements may have used any of our builds. Put on one zero, their energies agreed within 0.13 meV per atom in nine of ten, but about one magnetic run in fifty ended in another state."}, "notes": ["The moments are spins alone, and a site's is that within a sphere whose radius is about 0.4 of its atom's shortest bond.", "A label such as O6 counts that element's sites, in the structure's order.", "In our tests on oxides, the gap in r²SCAN with a U missed measured ones by 0.5 eV on average, and was about as often too wide as too narrow."], "caution": "Some of these results are doubtful; see the notes after them.", "structure": {"cell": {"a": 7.207, "b": 8.527, "c": 9.574, "beta": 114.76}, "sites": [["Mg", "4e", 0.2319, 0.0691, 0.1132], ["Co", "4e", 0.3061, 0.0572, 0.6719], ["As", "4e", 0.0457, 0.7361, 0.7318], ["As", "4e", 0.4776, 0.7291, 0.0366], ["O", "4e", 0.0169, 0.592, 0.6059], ["O", "4e", 0.0986, 0.5925, 0.177], ["O", "4e", 0.1471, 0.2446, 0.7139], ["O", "4e", 0.2427, 0.6667, 0.9009], ["O", "4e", 0.364, 0.2414, 0.5508], ["O", "4e", 0.4504, 0.5996, 0.612], ["O", "4e", 0.4765, 0.0797, 0.3394]], "relaxed_in": "r²SCAN+U (U = 2.3 eV on Co)", "starting_structure": "a calculated one from the Alexandria database"}, "values": {"magnetic_order": "antiferromagnetic", "kind_of_order_is_decided_in_this_method": true, "net_moment_μB_per_formula_unit": 0.0, "site_moments_μB": {"Co": [2.57, -2.57], "O6": [0.03, -0.03], "O7": [0.03, -0.03]}, "list_of_orders": [{"order": "spins opposed in all of the Co–Co pairs at 4.37 Å, none at 4.97 Å and none at 5.22 Å", "energy_meV_per_magnetic_atom": -1.5}, {"order": "the ground state's order (spins opposed in all of the Co–Co pairs at 4.37 Å, all at 4.97 Å and all at 5.22 Å)", "energy_meV_per_magnetic_atom": -1.5}, {"order": "spins opposed in none of the Co–Co pairs at 4.37 Å, none at 4.97 Å and all at 5.22 Å", "energy_meV_per_magnetic_atom": -1.4}, {"order": "spins opposed in none of the Co–Co pairs at 4.37 Å, all at 4.97 Å and none at 5.22 Å", "energy_meV_per_magnetic_atom": -1.2}, {"order": "parallel spins", "energy_meV_per_magnetic_atom": 0}]}, "ground_state": {"method": "r²SCAN+U", "program": "dft", "energy_above_hull_meV_per_atom": 4}, "notes_on_the_results": {"notes": ["By their coarse meshes of k-points, the list's energies can be several meV off.", "Spins are opposed in all of the Co–Co pairs at 4.37 Å and in all at 4.97 Å. The spins form alternating (100) layers, 2.5 to 4.0 Å apart.", "This is the lowest state found from 14 collinear starts. The list's distances and energies, per Co, are from rougher runs with fewer k-points, on the structure relaxed from parallel spins. With the full k-points, and relaxed only where that promised a gain, this state lies 1.5 meV per Co below parallel spins. Relaxing this order promised next to no gain, so its structure is the one to which the parallel start relaxed. The order that is lowest in the list has no final run to set against this one, so the pattern of the opposed spins is in doubt. The list leaves out further states, from −0.7 up.", "The electrons with a U may settle in several states, and this is the lowest that a search found in this cell."]}}